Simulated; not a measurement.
{"formula": "Sr3CaMn2O5S2", "space_group": "I-4m2", "property": "effective masses", "method": {"name": "r²SCAN without spin–orbit coupling or phonons, as the bare bands' conductivity masses, averaged over each edge's carriers at 300 K", "program": "The DFT code and BoltzTraP2 26.3.1", "known_error": "We have no test on magnets or on bands as narrow as its holes', whose masses depend strongly on the functional, and whose real carriers often hop as small polarons."}, "notes": ["A carrier's mass is the harmonic mean over directions.", "The distance to the next band is the least at one k-point, among the states within 0.1 eV of the edge.", "The moments are held in their order, which a real crystal may have lost at 300 K. Another order, even of nearly the same energy, can halve or double a heavy mass.", "Values are capped at 50 mₑ. A heavier mass is only rough, and the interpolation's noise can make it far too light.", "The remaining notes are on the crystal's structure and ground state.", "r²SCAN can choose the wrong magnetic order, or give one to a crystal that really has none."], "caution": "Some of these results are doubtful; see the notes after them.", "structure": {"cell": {"a": 3.836, "c": 29.245}, "sites": [["Sr", "2a", 0, 0, 0], ["Sr", "4e", 0, 0, 0.1315], ["Ca", "2c", 0, 0.5, 0.25], ["Mn", "4e", 0, 0, 0.4326], ["O", "2b", 0, 0, 0.5], ["O", "4f", 0, 0.5, 0.0751], ["O", "4f", 0, 0.5, 0.575], ["S", "4e", 0, 0, 0.3148]], "relaxed_in": "r²SCAN", "starting_structure": "a calculated one from the Alexandria database"}, "values": {"electron_mass_mₑ": 0.91, "electron_masses_by_direction_mₑ": {"in the ab plane": 0.6, "along c": "over 50"}, "electron_density_of_states_mass_mₑ": 1.9, "effective_density_of_conduction_states_at_300_K_per_cm3": 6.5e+19, "distance_to_the_next_conduction_band_of_its_spin_eV": 0.01, "hole_mass_mₑ": 15, "hole_masses_by_direction_mₑ": {"in the ab plane": 11, "along c": "over 50"}, "hole_density_of_states_mass_mₑ": 14, "effective_density_of_valence_states_at_300_K_per_cm3": 1.4e+21, "distance_to_the_next_valence_band_of_its_spin_eV": 0.0}, "ground_state": {"method": "r²SCAN", "program": "dft", "energy_above_hull_meV_per_atom": 92, "magnetic_order": "antiferromagnetic"}, "notes_on_the_results": {"notes": ["Electrons: 0.60 mₑ in the ab plane and 93000 along c, with a harmonic mean of 0.91. Their density-of-states mass, with all bands and valleys, is 1.88 mₑ. At the edge's own wavevector, the next band of its spin lies 0.02 eV higher. Among the states within 0.1 eV of the edge, that vertical distance falls to about 0.01 eV.", "Holes: 10.7 mₑ in the ab plane and 55 along c, with a harmonic mean of 14.6. Their density-of-states mass, with all bands and valleys, is 14.3 mₑ. Two bands of one spin meet at the edge, to within 5 meV.", "The gap of these bands, 1.05 eV, is well under HSE06's, 2.87, but HSE06 can overstate the gaps of such compounds, so either may be the nearer.", "The magnetic cell is twice as large as the crystal's primitive cell. That folds the bands, so the next band can be the same one, brought from another wavevector.", "The remaining notes are on the crystal's structure and ground state.", "Against the structure on which the magnetic orders were first compared, the lowest one's relaxation strains the crystal by up to 2.5%.", "Without a U, the gap in r²SCAN of a compound with moments on an open d shell can be several times too narrow."]}, "run_times": {"this_property": ["r²SCAN single point with band energies, 6 runs (26 atoms, 96 k-points, spin-polarised): from 22 s (bands at 2 k-points) to 5.1 min (bands at 320 k-points) on 16 vCPUs (AMD EPYC), summing to 14 min.", "BoltzTraP2, band interpolation and Boltzmann transport (26 atoms, 8 bands, 292 irreducible k-points): 5 s on 4 vCPUs (AMD EPYC).", "Together these used 3.9 vCPU-hours."]}}